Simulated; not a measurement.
{"formula": "SrCa6Sn3N2", "space_group": "Cmmm", "property": "relaxed structure and formation energy", "method": {"name": "r²SCAN", "program": "dft", "known_error": "On alloys and other crystals with few anions or none in our tests, it missed measured formation enthalpies by 0.05 eV per atom and volumes by 1.5% on average. Its competing phases and elements may have used any of our builds. Put on one zero, their energies agreed within 0.13 meV per atom in nine of ten, but about one magnetic run in fifty ended in another state."}, "notes": ["A learned potential took the relaxation's first steps, and DFT finished it. No distortion of lower symmetry was looked for, except any that an order of spins or orbitals brings, so the crystal may be unstable against one.", "The values with spin–orbit coupling rest on a further run, with no atom moved. All the others leave it out.", "The hull is built from a list of measured and predicted phases of these elements, in the same method. Most of those were relaxed by a learned potential and then loosely by DFT, which in a few left the potential's cell as it was.", "The states at the Fermi level are averaged over about 0.1 eV.", "A label such as Ca1 counts that element's sites, in the structure's order.", "The formation energy is relative to fcc Sr (ferromagnetic in r²SCAN, unlike the real metal; the moments lower that metal by about 8 meV per Sr atom), fcc Ca, grey Sn and N₂ molecules.", "Our list of phases has no other structure of this formula, so none was compared."], "values": {"formation_energy_eV_per_atom": -0.919, "energy_above_hull_meV_per_atom": 13, "cohesive_energy_eV_per_atom": 3.72, "band_gap_eV": 0.0, "states_at_fermi_level_per_eV_per_atom": 0.12, "unenhanced_sommerfeld_coefficient_mJ_per_K2_per_mol_of_atoms": 0.29, "density_g_per_cm3": 3.98, "volume_Å3_per_atom": 24.75, "magnetic_order": "none", "formation_energy_with_spin_orbit_eV_per_atom": -0.92, "band_gap_with_spin_orbit_eV": 0.0, "states_at_fermi_level_with_spin_orbit_per_eV_per_atom": 0.13, "dimensions_of_bonding": 3, "is_polar": false, "nearest_neighbours_Å": {"Ca–N": 2.25, "Sr–N": 2.66, "Sn–Sn": 3.13, "Ca–Sn": 3.34}, "neighbours": {"Sr": "2 N at 2.66 Å (180° apart), 8 Ca (4 at 3.45 and 4 at 3.48 Å) and 4 Sn at 3.47 Å", "Ca1": "1 N at 2.25 Å, 6 Sn (2 at 3.34 and 4 at 3.48 Å) and 6 Ca (2 at 3.43, 2 at 3.49 and 2 at 3.53 Å)", "Ca2 and Ca3": "2 N at 2.44 to 2.49 Å (168 to 172° apart), 6 Ca at 3.43 to 3.53 Å, 2 Sr at 3.45 to 3.48 Å and 4 Sn at 3.42 to 3.69 Å", "Sn1": "8 Ca (4 at 3.42 and 4 at 3.51 Å) and 4 Sr at 3.47 Å [cuboctahedron]", "Sn2": "2 Sn at 3.13 Å and 10 Ca at 3.34 to 3.69 Å", "N": "5 Ca (1 at 2.25, 2 at 2.44 and 2 at 2.49 Å) and 1 Sr at 2.66 Å [NCa₅Sr octahedron, uneven bonds, angles 84 to 96°]"}, "lowest_mixture_of_other_formulas": [{"formula": "Ca7Sn3N2", "space_group": "Cmmm", "share_of_atoms": 0.857, "formation_energy_eV_per_atom": -0.953, "structure_is_from": "Alexandria"}, {"formula": "Sr7Sn3N2", "space_group": "Pmna", "share_of_atoms": 0.143, "formation_energy_eV_per_atom": -0.811, "structure_is_from": "OQMD"}], "energy_above_that_mixture_meV_per_atom": 13}, "structure": {"cell": {"a": 4.864, "b": 24.632, "c": 4.958}, "sites": [["Sr", "2a", 0, 0, 0], ["Ca", "4i", 0, 0.1993, 0], ["Ca", "4i", 0, 0.3991, 0], ["Ca", "4j", 0, 0.0974, 0.5], ["Sn", "2c", 0.5, 0, 0.5], ["Sn", "4j", 0, 0.2901, 0.5], ["N", "4i", 0, 0.1078, 0]], "relaxed_in": "r²SCAN", "before_relaxation": {"source": "a calculated one from the Open Quantum Materials Database", "space_group": "Cmmm", "cell": {"a": 4.878, "b": 24.628, "c": 4.964}, "sites": [["Sr", "2a", 0, 0, 0], ["Ca", "4i", 0, 0.1997, 0], ["Ca", "4i", 0, 0.3984, 0], ["Ca", "4j", 0, 0.0984, 0.5], ["Sn", "2c", 0.5, 0, 0.5], ["Sn", "4j", 0, 0.2907, 0.5], ["N", "4i", 0, 0.1079, 0]]}}, "notes_on_the_results": {"notes": ["No moments survive from a start with parallel spins.", "It has no gap, as the valence and conduction bands overlap, by at least 0.54 eV.", "With spin–orbit coupling it has no gap, as the valence and conduction bands overlap by at least 0.49 eV. Without it there is none, as they overlap by at least 0.54 eV. The two overlaps come from different k-points, so a change in them needn't all be the coupling's."]}, "run_times": {"relaxation_and_ground_state": ["The learned potential PET-MAD, first guess at the structure, which DFT may not use (12 atoms): 14 s on 4 vCPUs (AMD EPYC).", "r²SCAN single point, 4 runs (12 atoms): from 8 s (100 k-points, light settings) to 20 s (280 k-points) on 4 vCPUs (AMD EPYC), summing to 62 s.", "r²SCAN relaxation (12 atoms, 160 k-points, 6 steps): 12 s on 16 vCPUs (AMD EPYC).", "r²SCAN single point with band energies, 2 runs (12 atoms, 160 k-points): 13 s (bands at 150 k-points) and 29 s (bands at 431 k-points) on 16 vCPUs (AMD EPYC).", "r²SCAN single point with band energies, 2 runs (12 atoms, 160 k-points): 18 s (bands at 17 k-points) and 18 s (bands at 7 k-points) on 4 vCPUs (AMD EPYC).", "r²SCAN single point with density of states (12 atoms, 72 k-points, 576-point k-mesh for the density of states): 14 s on 16 vCPUs (AMD EPYC).", "r²SCAN+SOC single point with density of states (12 atoms, 72 k-points, 576-point k-mesh for the density of states): 37 s on 16 vCPUs (AMD EPYC).", "r²SCAN+SOC single point with band energies (12 atoms, 72 k-points, bands at 13 k-points): 20 s on 16 vCPUs (AMD EPYC).", "Together these used 41 vCPU-minutes."]}}